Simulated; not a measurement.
{"formula": "BaLa2In2Se7", "space_group": "Pbam", "property": "relaxed structure and ground state", "method": {"name": "B3LYP", "program": "dft", "in_general": "The crystal is relaxed with density functional theory in a plane-wave PAW code, using B3LYP, a hybrid functional that was fitted to molecules, with a fifth of exact exchange, with spin. DFT starts from a learned potential's guess (PET-MAD or PET-OMat) where that lies near the starting structure, and from the starting structure too where the guess goes far. A few collinear magnetic orders are tried wherever a moment survives, and the relaxation keeps the starting symmetry unless such an order lowers it. All this is at 0 K, for perfectly ordered crystals, without zero-point energy, spin–orbit coupling, a Hubbard U or long-range dispersion forces. Here r²SCAN relaxes each crystal first and searches its magnetic orders. B3LYP then relaxes it again on a coarser k-mesh, and its energy is corrected to the usual mesh by the change that r²SCAN shows between the two. In HSE06, where we tested it, that leaves an error of about 2 meV per atom in an insulator, and up to 20 in a metal. Where both functionals give a crystal no moments and a gap of over 0.15 eV, and r²SCAN shows that the coarser mesh displaces its structure, that is corrected in the same way."}, "values": {"volume_Å3_per_atom": 29.66, "density_g_per_cm3": 5.59, "formation_energy_eV_per_atom": -1.66, "band_gap_eV": 2.01, "least_direct_gap_eV": 2.01, "magnetic_order": "none"}, "structure": {"cell": {"a": 12.519, "b": 13.347, "c": 4.261}, "sites": [["Ba", "2a", 0, 0, 0], ["La", "4g", 0.1149, 0.3593, 0], ["In", "4h", 0.2182, 0.6231, 0.5], ["Se", "2d", 0, 0.5, 0.5], ["Se", "4g", 0.1428, 0.7133, 0], ["Se", "4h", 0.081, 0.1967, 0.5], ["Se", "4h", 0.2144, 0.9386, 0.5]], "relaxed_in": "B3LYP", "starting_structure": "a calculated one from the Open Quantum Materials Database", "before_relaxation": {"space_group": "Pbam", "cell": {"a": 12.231, "b": 13.044, "c": 4.237}, "sites": [["Ba", "2a", 0, 0, 0], ["La", "4g", 0.117, 0.3579, 0], ["In", "4h", 0.215, 0.6214, 0.5], ["Se", "2d", 0, 0.5, 0.5], ["Se", "4g", 0.1415, 0.7184, 0], ["Se", "4h", 0.0779, 0.1959, 0.5], ["Se", "4h", 0.2113, 0.9338, 0.5]]}}, "notes_on_the_results": {"notes": ["Relaxed BaLa₂In₂Se₇: space group Pbam, 24 atoms in the primitive cell, 29.66 Å³ per atom, 5.59 g/cm³", "Neighbours: Ba has 10 Se (4 at 3.52, 4 at 3.53 and 2 at 4.22 Å). La has 8 Se at 3.07 to 3.60 Å. In has 5 Se (4 at 2.60 to 2.70 and 1 at 3.19 Å). Se1 has 4 La at 3.18 Å and 2 In at 3.19 Å. Se2 has 2 In at 2.62 Å (109° apart), 2 La at 3.37 and 3.60 Å and 1 Ba at 4.22 Å. Se3 and Se4 have 1 In at 2.60 to 2.70 Å, 2 La at 3.07 to 3.20 Å and 2 Ba at 3.52 to 3.53 Å.", "Formation energy: −1.660 eV per atom, from bcc Ba (space group Im-3m), double hcp La (space group P6_3/mmc), tetragonal In (space group I4/mmm) and trigonal Se (space group P3_121).", "Magnetism: no moments.", "r²SCAN had relaxed the crystal to 28.11 Å³ per atom.", "Band gap (B3LYP): 2.01 eV, direct, at Γ. On this structure r²SCAN's gap is 1.31 eV, and direct."]}, "run_times": {"this_calculation": ["The learned potential PET-MAD, first guess at the structure, which DFT may not use (24 atoms): 11 s on 4 vCPUs (AMD EPYC).", "r²SCAN single point, 2 runs (24 atoms): 30 s (20 k-points, spin-polarised) and 36 s (12 k-points) on 4 vCPUs.", "r²SCAN single point, 2 runs (24 atoms): 12 s (81 k-points) and 19 s (64 k-points) on 16 vCPUs (AMD EPYC).", "r²SCAN relaxation (24 atoms, 20 k-points, 6 steps): 27 s on 16 vCPUs (AMD EPYC).", "B3LYP relaxation (24 atoms, 12 k-points, 7 steps): 90 s on 32 vCPUs (AMD EPYC).", "r²SCAN single point with band energies (24 atoms, 12 k-points, bands at 45 k-points): 36 s on 16 vCPUs (AMD EPYC).", "r²SCAN single point with band energies (24 atoms, 12 k-points, bands at 4 k-points): 29 s on 4 vCPUs (Intel Xeon).", "B3LYP single point with band energies (24 atoms, 12 k-points, bands at 2 k-points): 32 s on 32 vCPUs (AMD EPYC).", "Together these used 97 vCPU-minutes."]}}